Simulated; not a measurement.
{"formula": "La2MnRh2", "space_group": "Immm", "property": "electric field gradients and quadrupole couplings", "method": {"name": "r²SCAN", "program": "dft", "known_error": "In our tests on 74 crystals, none a known magnet or with a U, 83 quadrupole couplings lay typically 10% from the measured ones, but small ones can be far off, and in four salts with nearly degenerate d orbitals Fe's Mössbauer splittings were mostly 1.6 to 3 times too large."}, "notes": ["The gradients are for atoms at rest. Vzz is the tensor's principal value of largest size. A coupling is the size of eQVzz/h, for the isotope's tabulated quadrupole moment Q (Stone, IAEA, INDC(NDS)-0833, 2021).", "The gradients are those of the magnetic state, whose order, uneven filling of the orbitals or slight distortion can give a site a gradient or an asymmetry that the structure's symmetry forbids. Where it makes a site's atoms differ, the largest is given. An NQR line leaves out the hyperfine field of that order, which would split it.", "The remaining notes are on the crystal's structure and ground state.", "r²SCAN can give a metal moments that are too large, or that the real one lacks, and can choose the wrong order."], "caution": "Some of these results are doubtful; see the notes after them.", "structure": {"cell": {"a": 4.302, "b": 5.933, "c": 8.714}, "sites": [["La", "4i", 0, 0, 0.3022], ["Mn", "2b", 0, 0.5, 0.5], ["Rh", "4g", 0, 0.2492, 0]], "relaxed_in": "r²SCAN", "starting_structure": "a guess, made by putting other elements into a known structure and scaling its cell"}, "values": {"sites": {"La": {"Vzz_1e21_V_per_m2": 6.77, "asymmetry": 0.44, "isotope": "139La", "quadrupole_coupling_size_MHz": 33.7, "highest_NQR_line_MHz": 7.09}, "Mn": {"Vzz_1e21_V_per_m2": 7.87, "asymmetry": 0.75, "Vzz_axis": "along c", "isotope": "55Mn", "quadrupole_coupling_size_MHz": 62.8, "highest_NQR_line_MHz": 17.3}, "Rh": {"Vzz_1e21_V_per_m2": 9.98, "asymmetry": 0.98}}}, "ground_state": {"method": "r²SCAN", "program": "dft", "energy_above_hull_meV_per_atom": 40, "magnetic_order": "antiferromagnetic"}, "notes_on_the_results": {"notes": ["By Löwdin's projections, Mn's d orbitals hold 5.46 electrons, and dxy + dx²−y² − (dxz + dyz)/2 − dz² is +0.06, with z along the axis of Vzz. These counts move charge from anions to cations, so they compare only between sites with like neighbours, and to about 0.03 electron. A positive imbalance makes Vzz more positive, but uneven p orbitals, which aren't counted, often outweigh it.", "At La and Rh, a coarser mesh of k-points may change the gradient by up to a quarter, or by 0.04 × 10²¹ V/m² where it is small.", "Where the asymmetry is near 1, Vzz's sign and axis say little.", "The remaining notes are on the crystal's structure and ground state.", "In its magnetic order, a distortion strains the crystal by up to 0.5% and shifts atoms by up to 0.02 Å, which is averaged out in the structure that is given."]}, "run_times": {"this_property": ["r²SCAN single point with electric field gradients, 2 runs (10 atoms, spin-polarised): 2.0 min (864 k-points) and 3.6 min (1,800 k-points) on 16 vCPUs (AMD EPYC).", "r²SCAN single point (10 atoms, 384 k-points, spin-polarised): 74 s on 16 vCPUs (AMD EPYC).", "Together these used 1.8 vCPU-hours."]}}